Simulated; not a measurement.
{"material": "amorphous SiO₂/largely crystalline HfO₂ with an oxide layer of Gd", "family": "dipole layers between amorphous silica and largely crystalline hafnia", "design": {"dopant": "Gd", "codopant": null, "share": 50}, "added_cations_1e14_per_cm2": {"Gd": 7.26}, "method": "Learned potentials made this structure. NEP89 quenched the two films, and PET-MAD relaxed them, and then, with every mass set to 25 u, melted the middle of the stack at 5000 K, held it at 3200 K for 4.5 ps, cooled it to 1400 K in 9 ps and then to 100 K, and relaxed it. r²SCAN in VASP at 420 eV (PAW, Γ point, dipole correction) then relaxed it for up to 12 steps, towards 0.12 eV/Å. Atoms tagged 0 stayed where the potentials put them, and those tagged 2 moved as one body. A threshold shift is the vacuum step of a blank, which is the same stack with a layer of HfO₂, less this stack's. The learned potential is poor for open 4f shells, so it melted Y in place of Gd, and only the DFT relaxation tells the two apart. There Gd is trivalent, with its 4f electrons held in the core, so their levels are left out of the gap. Our DFT code has no PAW file of Eu, Gd or Yb with 4f in the core, so VASP calculated these cells. The undoped ones are our DFT code's.", "check_against_measurements": "This method missed its check: for six elements, differences between mean shifts were 0.32 V off, where 0.25 was allowed and predicting no change gives 0.44. That supports a large change's direction, and not its size. The other quantities are unchecked. Measured with Gd alone, in other stacks: about −0.35 V from a cap of unknown dose, though +0.11 V without the gate's silicon overlayer (Caraveo-Frescas et al., Applied Physics Letters, 2012).", "limits": "There is no silicon channel, gate metal or fixed charge, and the layer was put at the interface by hand. The potentials have no explicit long-range electrostatics. PET-MAD's energies favour large dipoles more than r²SCAN's do, so it probably exaggerates differences between layers. The slab's free faces can set its gap. The melt's height is fixed by an assumed volume for each oxide, which the added thickness mostly repeats.", "note": "This is one small glass. Its step scatters from glass to glass by 0.6 to 1.2 V, depending on the layer, so only the mean of many is a prediction. A state's shares are of its weight inside VASP's PAW spheres, and another division would give other shares.", "zero_of_the_shifts": "The blank only adds HfO₂ to HfO₂, which should shift nothing, yet its vacuum step lies 0.26 ± 0.05 V from that of the stack with no layer, for an unknown cause. So the zero of these shifts is unsure by about that much, and those from the blank were mostly more negative than the measured ones.", "threshold_shift_of_all_cells_V": {"mean": -0.396, "standard_error": 0.07, "cells": 127, "mean_from_the_stack_with_no_layer": -0.132}, "r2SCAN": {"vacuum_step_hafnia_less_silica_eV": -0.952, "slab_gap_eV": 4.516, "highest_filled_state_shares": {"Si": 0.0, "O": 0.95, "Hf": 0.05, "Gd": 0.0}, "lowest_empty_state_shares": {"Si": 0.0, "O": 0.15, "Hf": 0.84, "Gd": 0.01}, "threshold_shift_V": -0.98, "largest_force_left_eV_per_angstrom": 0.094, "dopants": {"Gd": {"effective_coordination_number": 5.53, "oxygen_bond_angstrom": 2.31, "share_of_its_oxygens_on_Si": 0.37, "share_of_its_oxygens_on_Hf": 0.71}}, "Si_O_Si_bridges": 42, "oxygens_on_one_Si": 11, "O_O_bonds": 0}, "structure_from_the_learned_potentials": {"cell_angstrom": [10.5, 10.5, 29.0], "elements": "Si O O O O Si Si O O O Si O Si O O Si Si O Si Si O O O O O O O Si O O Si O O O O O O O Si O Si Si O O Si O Si O O O O Si O O O O Si O O O Si O O Si O O Si O O Si Si Si O Hf Hf O O O O O O O O Hf O Hf O O O O O Hf O Hf O Hf O O O O O Hf Hf O O Hf Hf O O O O O Hf Hf O O O O Hf Hf O O O O Hf Hf O O O O Hf Hf O O Hf Hf O Hf Hf O O O Hf O O Gd Gd Gd Gd Gd O O O O O O Gd O O Gd O Gd O O", "tags": "00000101101101110010101010110010110000110110010101101101111000011010010022122212111111222121212112212111221211122211112212211211122222211221221111111111111111111111", "positions_angstrom": [[2.89, 8.423, 5.651], [7.888, 6.806, 5.999], [8.286, 2.009, 6.978], [9.665, 8.575, 5.503], [4.387, 8.602, 5.076], [9.271, 0.575, 12.384], [6.776, 9.222, 8.533], [4.176, 3.487, 9.655], [3.865, 4.827, 15.121], [8.072, 8.752, 7.669], [8.914, 1.012, 15.364], [9.578, 3.651, 9.776], [1.938, 3.24, 6.718], [7.08, 10.474, 9.481], [5.605, 5.294, 18.883], [9.195, 5.292, 9.739], [1.843, 8.073, 8.192], [3.144, 2.26, 6.238], [8.854, 8.18, 12.956], [1.388, 6.0, 6.193], [6.144, 2.091, 10.432], [4.971, 0.527, 5.486], [1.948, 6.896, 12.111], [1.742, 9.541, 5.294], [7.785, 5.652, 10.447], [8.966, 5.626, 8.188], [10.444, 6.163, 10.34], [0.401, 5.695, 13.774], [0.643, 9.047, 7.651], [0.4, 2.81, 6.414], [10.402, 2.265, 9.889], [2.182, 4.626, 5.955], [5.571, 6.59, 11.758], [7.667, 0.562, 12.034], [7.006, 9.18, 5.241], [5.868, 2.868, 5.93], [1.496, 6.551, 7.724], [10.315, 5.756, 5.895], [1.503, 6.627, 10.622], [6.466, 7.93, 9.536], [8.16, 8.385, 6.074], [6.487, 0.566, 10.877], [9.917, 7.029, 13.524], [10.125, 0.452, 6.023], [8.85, 5.644, 6.564], [1.479, 2.95, 10.606], [0.329, 9.528, 6.113], [1.888, 7.992, 9.78], [4.987, 1.571, 7.99], [7.289, 0.906, 15.419], [1.686, 2.022, 13.153], [9.874, 1.693, 6.995], [9.809, 10.244, 15.863], [5.335, 10.317, 11.661], [2.157, 7.042, 5.216], [10.337, 4.95, 15.127], [6.83, 6.973, 10.848], [10.004, 1.323, 11.127], [5.1, 2.679, 15.973], [5.635, 9.435, 7.406], [4.702, 1.822, 6.397], [6.578, 3.609, 8.292], [3.113, 8.473, 7.268], [1.651, 3.375, 12.364], [9.343, 1.336, 13.79], [1.97, 3.516, 8.303], [2.636, 3.893, 9.694], [10.328, 1.296, 8.48], [8.047, 4.34, 6.1], [5.481, 2.694, 9.097], [7.188, 3.207, 6.822], [5.518, 9.542, 5.792], [3.497, 2.123, 22.097], [10.496, 0.652, 23.49], [3.874, 9.295, 15.918], [6.992, 2.122, 22.101], [5.241, 4.61, 23.866], [5.247, 7.051, 23.917], [5.504, 0.506, 19.063], [5.248, 9.859, 23.863], [8.375, 0.395, 19.062], [0.487, 4.52, 12.621], [8.746, 8.566, 20.286], [3.467, 10.307, 19.231], [1.793, 6.159, 14.477], [10.431, 4.369, 19.658], [10.493, 4.65, 21.909], [10.491, 7.374, 22.104], [0.001, 9.902, 21.905], [5.144, 8.678, 20.239], [1.749, 9.857, 23.861], [5.001, 7.242, 18.765], [3.494, 4.651, 21.911], [5.192, 4.601, 16.636], [10.494, 2.125, 22.103], [5.815, 1.115, 16.997], [3.454, 8.626, 18.109], [3.494, 7.372, 22.107], [8.742, 4.61, 23.865], [6.93, 5.242, 15.879], [6.999, 7.37, 22.098], [1.866, 4.825, 16.226], [8.958, 7.245, 18.681], [0.374, 4.214, 17.729], [1.748, 1.798, 23.913], [3.497, 0.652, 23.488], [3.576, 4.38, 19.711], [8.74, 7.054, 23.924], [4.706, 8.156, 14.395], [6.816, 2.975, 17.839], [8.833, 3.227, 20.266], [3.5, 9.896, 21.906], [6.995, 5.904, 23.494], [8.743, 3.24, 22.392], [5.166, 3.236, 20.283], [6.986, 7.964, 18.479], [0.179, 6.354, 19.589], [2.005, 2.844, 15.763], [6.993, 0.654, 23.492], [8.744, 8.49, 22.389], [3.118, 4.058, 12.515], [1.742, 4.606, 23.865], [8.748, 9.863, 23.857], [3.276, 6.365, 19.587], [6.996, 3.877, 19.56], [1.744, 8.488, 22.389], [1.598, 6.748, 16.989], [1.84, 8.94, 20.222], [9.517, 2.207, 16.278], [5.242, 1.803, 23.919], [5.243, 3.242, 22.392], [5.247, 8.488, 22.39], [1.738, 7.049, 23.919], [6.995, 9.9, 21.908], [10.49, 5.902, 23.495], [6.993, 9.746, 19.756], [1.759, 3.589, 20.202], [1.745, 3.24, 22.389], [3.491, 5.902, 23.497], [4.325, 0.379, 14.669], [8.742, 1.803, 23.919], [6.996, 4.648, 21.91], [1.709, 7.472, 18.842], [0.022, 8.595, 18.184], [2.46, 5.412, 10.072], [1.194, 1.068, 16.642], [3.789, 6.282, 13.157], [6.846, 7.531, 15.976], [0.213, 8.195, 15.854], [10.361, 10.256, 19.717], [7.821, 8.512, 14.17], [7.97, 7.848, 11.671], [3.763, 0.558, 17.282], [8.447, 5.233, 18.765], [4.918, 6.818, 16.831], [1.898, 9.585, 15.816], [8.844, 4.292, 16.573], [1.657, 0.717, 18.828], [3.326, 4.334, 17.73], [3.574, 2.512, 14.34], [8.916, 7.093, 16.69], [6.006, 9.92, 13.687], [5.862, 9.563, 16.515], [9.736, 9.52, 12.581]]}, "structure_after_r2SCAN": {"cell_angstrom": [10.5, 10.5, 29.0], "elements": "Si O O O O Si Si O O O Si O Si O O Si Si O Si Si O O O O O O O Si O O Si O O O O O O O Si O Si Si O O Si O Si O O O O Si O O O O Si O O O Si O O Si O O Si O O Si Si Si O Hf Hf O O O O O O O O Hf O Hf O O O O O Hf O Hf O Hf O O O O O Hf Hf O O Hf Hf O O O O O Hf Hf O O O O Hf Hf O O O O Hf Hf O O O O Hf Hf O O Hf Hf O Hf Hf O O O Hf O O Gd Gd Gd Gd Gd O O O O O O Gd O O Gd O Gd O O", "tags": "00000101101101110010101010110010110000110110010101101101111000011010010022122212111111222121212112212111221211122211112212211211122222211221221111111111111111111111", "positions_angstrom": [[2.89, 8.423, 5.651], [7.888, 6.806, 5.999], [8.286, 2.009, 6.978], [9.665, 8.575, 5.503], [4.387, 8.602, 5.076], [9.302, 0.559, 12.341], [6.776, 9.222, 8.533], [4.179, 3.494, 9.642], [3.916, 4.845, 15.016], [8.072, 8.752, 7.669], [8.974, 0.99, 15.323], [9.577, 3.651, 9.771], [1.938, 3.24, 6.718], [7.09, 10.483, 9.456], [5.629, 5.313, 18.77], [9.198, 5.284, 9.734], [1.843, 8.073, 8.192], [3.144, 2.26, 6.238], [8.892, 8.17, 12.881], [1.388, 6.0, 6.193], [6.156, 2.107, 10.424], [4.971, 0.527, 5.486], [1.907, 6.88, 12.106], [1.742, 9.541, 5.294], [7.791, 5.648, 10.446], [8.966, 5.626, 8.188], [10.44, 6.161, 10.326], [0.396, 5.653, 13.697], [0.643, 9.047, 7.651], [0.4, 2.81, 6.414], [10.416, 2.272, 9.873], [2.182, 4.626, 5.955], [5.582, 6.587, 11.718], [7.7, 0.552, 11.982], [7.006, 9.18, 5.241], [5.868, 2.868, 5.93], [1.496, 6.551, 7.724], [10.315, 5.756, 5.895], [1.493, 6.625, 10.607], [6.46, 7.925, 9.512], [8.16, 8.385, 6.074], [6.506, 0.58, 10.849], [9.92, 6.978, 13.4], [10.125, 0.452, 6.023], [8.85, 5.644, 6.564], [1.476, 2.938, 10.573], [0.329, 9.528, 6.113], [1.886, 7.992, 9.777], [4.987, 1.571, 7.99], [7.347, 0.918, 15.403], [1.735, 1.962, 13.096], [9.874, 1.693, 6.995], [9.867, 10.206, 15.762], [5.332, 10.347, 11.612], [2.157, 7.042, 5.216], [10.317, 4.919, 15.043], [6.838, 6.973, 10.812], [10.032, 1.329, 11.107], [5.133, 2.704, 15.965], [5.635, 9.435, 7.406], [4.702, 1.822, 6.397], [6.578, 3.609, 8.292], [3.113, 8.473, 7.268], [1.653, 3.322, 12.322], [9.364, 1.322, 13.741], [1.97, 3.516, 8.303], [2.638, 3.899, 9.696], [10.328, 1.296, 8.48], [8.047, 4.34, 6.1], [5.48, 2.7, 9.093], [7.188, 3.207, 6.822], [5.518, 9.542, 5.792], [3.53, 2.164, 21.963], [10.529, 0.693, 23.356], [3.947, 9.288, 15.9], [7.025, 2.163, 21.968], [5.274, 4.651, 23.733], [5.28, 7.092, 23.784], [5.521, 0.515, 18.996], [5.281, 9.9, 23.729], [8.344, 0.362, 18.84], [0.485, 4.458, 12.567], [8.773, 8.602, 20.174], [3.506, 10.314, 19.175], [1.769, 6.134, 14.436], [10.46, 4.41, 19.574], [10.526, 4.691, 21.776], [10.524, 7.415, 21.971], [0.034, 9.942, 21.772], [5.176, 8.689, 20.126], [1.782, 9.897, 23.727], [5.03, 7.254, 18.662], [3.527, 4.692, 21.778], [5.183, 4.634, 16.554], [10.527, 2.166, 21.97], [5.862, 1.128, 16.947], [3.493, 8.644, 18.03], [3.528, 7.412, 21.973], [8.775, 4.651, 23.732], [6.92, 5.244, 15.818], [7.032, 7.41, 21.965], [1.856, 4.807, 16.174], [9.018, 7.26, 18.599], [0.409, 4.237, 17.65], [1.782, 1.839, 23.78], [3.53, 0.693, 23.354], [3.603, 4.419, 19.61], [8.773, 7.095, 23.791], [4.763, 8.167, 14.344], [6.909, 2.975, 17.784], [8.872, 3.241, 20.155], [3.534, 9.937, 21.773], [7.028, 5.945, 23.36], [8.776, 3.281, 22.258], [5.193, 3.284, 20.172], [7.029, 7.93, 18.389], [0.24, 6.377, 19.473], [2.078, 2.871, 15.653], [7.026, 0.695, 23.359], [8.777, 8.531, 22.256], [3.109, 4.039, 12.403], [1.775, 4.647, 23.732], [8.781, 9.904, 23.724], [3.31, 6.388, 19.473], [7.03, 3.911, 19.475], [1.777, 8.528, 22.256], [1.656, 6.724, 16.926], [1.887, 8.967, 20.118], [9.618, 2.176, 16.221], [5.275, 1.844, 23.786], [5.276, 3.283, 22.258], [5.28, 8.529, 22.257], [1.771, 7.09, 23.786], [7.028, 9.941, 21.775], [10.523, 5.943, 23.361], [7.011, 9.738, 19.625], [1.79, 3.643, 20.094], [1.778, 3.281, 22.256], [3.524, 5.943, 23.363], [4.41, 0.389, 14.659], [8.775, 1.844, 23.785], [7.029, 4.688, 21.777], [1.755, 7.506, 18.74], [0.075, 8.602, 18.077], [2.456, 5.425, 10.04], [1.3, 1.042, 16.525], [3.812, 6.307, 13.139], [6.908, 7.519, 15.918], [0.278, 8.142, 15.721], [10.375, 10.321, 19.579], [7.912, 8.513, 14.127], [7.959, 7.875, 11.621], [3.807, 0.556, 17.21], [8.48, 5.274, 18.745], [4.902, 6.844, 16.743], [1.987, 9.53, 15.727], [8.834, 4.261, 16.527], [1.733, 0.74, 18.74], [3.336, 4.361, 17.636], [3.678, 2.525, 14.234], [8.988, 7.018, 16.636], [6.045, 9.898, 13.628], [5.912, 9.564, 16.507], [9.779, 9.503, 12.502]]}, "run_times": ["melt and quench of 2 cells with the learned potential PET-MAD, 64 runs (164 atoms): 2,354 to 4,982 s each on 4 vCPUs (AMD EPYC, Intel Xeon).", "r²SCAN relaxation in VASP, 128 runs (164 atoms): 1,077 to 14,718 s each on 16 vCPUs (AMD EPYC, Intel Xeon).", "HSE06 single point in VASP, 4 runs (164 atoms): 1,086 to 1,858 s each on 16 vCPUs (AMD EPYC)."]}